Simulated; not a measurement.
{"formula": "BaSrPt10", "space_group": "Pmmm", "property": "relaxed structure and formation energy", "method": {"name": "r²SCAN", "program": "our DFT code", "known_error": "On alloys and other crystals with few anions or none in our tests, it missed measured formation enthalpies by 0.05 eV per atom and volumes by 1.5% on average. Its competing phases and elements may have used any of our builds. Put on one zero, their energies agreed within 0.13 meV per atom in nine of ten, but about one magnetic run in fifty ended in another state."}, "notes": ["A learned potential took the relaxation's first steps, and DFT finished it. No distortion of lower symmetry was looked for, except any that an order of spins or orbitals brings, so the crystal may be unstable against one.", "The values with spin–orbit coupling rest on a further run, with no atom moved. All the others leave it out. In our tests on six compounds, our DFT code and VASP differed by 0.01 eV per atom on average in the coupling's effect on the formation energy.", "The hull is built from a list of measured and predicted phases of these elements, in the same method. Most of those were relaxed by a learned potential and then loosely by DFT, which in a few left the potential's cell as it was.", "In our tests the cohesive energies of 22 transition metals missed by 0.4 eV per atom on average, and a compound carries its elements' errors in proportion.", "The states at the Fermi level are averaged over about 0.1 eV.", "A label such as Pt1 counts that element's sites, in the structure's order.", "The formation energy is relative to bcc Ba, fcc Sr (ferromagnetic in r²SCAN, unlike the real metal; the moments lower that metal by about 8 meV per Sr atom) and fcc Pt.", "Our list of phases has no other structure of this formula, so none was compared."], "structure": {"cell": {"a": 4.337, "b": 5.509, "c": 9.557}, "sites": [["Ba", "1a", 0, 0, 0], ["Sr", "1g", 0, 0.5, 0.5], ["Pt", "1d", 0.5, 0, 0.5], ["Pt", "1f", 0.5, 0.5, 0], ["Pt", "2q", 0, 0, 0.3368], ["Pt", "2r", 0, 0.5, 0.1705], ["Pt", "4v", 0.5, 0.2516, 0.2539]], "relaxed_in": "r²SCAN", "before_relaxation": {"source": "a calculated one from the Alexandria database", "space_group": "Pmmm", "cell": {"a": 4.372, "b": 5.579, "c": 9.607}, "sites": [["Ba", "1a", 0, 0, 0], ["Sr", "1g", 0, 0.5, 0.5], ["Pt", "1d", 0.5, 0, 0.5], ["Pt", "1f", 0.5, 0.5, 0], ["Pt", "2q", 0, 0, 0.3378], ["Pt", "2r", 0, 0.5, 0.1704], ["Pt", "4v", 0.5, 0.2516, 0.2537]]}}, "values": {"formation_energy_eV_per_atom": -0.583, "energy_above_hull_meV_per_atom": 1, "cohesive_energy_eV_per_atom": 5.64, "band_gap_eV": 0.0, "states_at_fermi_level_per_eV_per_atom": 0.52, "unenhanced_sommerfeld_coefficient_mJ_per_K2_per_mol_of_atoms": 1.23, "density_g_per_cm3": 15.82, "volume_Å3_per_atom": 19.03, "magnetic_order": "none", "formation_energy_with_spin_orbit_eV_per_atom": -0.553, "band_gap_with_spin_orbit_eV": 0.0, "states_at_fermi_level_with_spin_orbit_per_eV_per_atom": 0.51, "dimensions_of_bonding": 3, "is_polar": false, "nearest_neighbours_Å": {"Pt–Pt": 2.67, "Sr–Pt": 3.15, "Ba–Pt": 3.2}, "neighbours": {"Ba": "18 Pt at 3.20 to 3.54 Å", "Sr": "18 Pt at 3.15 to 3.51 Å", "Pt1": "8 Pt (4 at 2.67 and 4 at 2.73 Å) and 4 Sr at 3.51 Å [icosahedron]", "Pt2": "8 Pt (4 at 2.71 and 4 at 2.79 Å) and 4 Ba at 3.51 Å [icosahedron]", "Pt3": "9 Pt (6 at 2.67 to 2.69 and 3 at 3.12 to 3.18 Å), 2 Sr at 3.17 Å and 1 Ba at 3.22 Å", "Pt4": "9 Pt (6 at 2.69 to 2.71 and 3 at 3.18 to 3.26 Å), 1 Sr at 3.15 Å and 2 Ba at 3.20 Å", "Pt5": "8 Pt at 2.69 to 2.79 Å, 2 Sr at 3.48 Å and 2 Ba at 3.54 Å [icosahedron]"}, "lowest_mixture_of_other_formulas": [{"formula": "BaPt5", "space_group": "P6/mmm", "share_of_atoms": 0.5, "formation_energy_eV_per_atom": -0.566, "structure_is_from": "the Materials Project"}, {"formula": "SrPt5", "space_group": "P6/mmm", "share_of_atoms": 0.5, "formation_energy_eV_per_atom": -0.601, "structure_is_from": "the Materials Project"}], "energy_above_that_mixture_meV_per_atom": 1}, "notes_on_the_results": {"notes": ["The relaxed crystal is itself among the listed phases, one from Alexandria.", "No lower state came from starting with parallel spins."]}, "run_times": {"relaxation_and_ground_state": ["The learned potential PET-MAD, first guess at the structure, which DFT may not use (12 atoms): 11 s on 4 vCPUs (AMD EPYC).", "Our DFT code, r²SCAN single point, 5 runs (12 atoms): from 17 s (144 k-points, light settings) to 30 s (378 k-points) on 4 vCPUs (AMD EPYC), summing to 2.0 min.", "Our DFT code, r²SCAN relaxation, 2 runs (12 atoms): 11 s (168 k-points, 5 steps) and 16 s (378 k-points, 4 steps) on 16 vCPUs (AMD EPYC).", "Our DFT code, r²SCAN single point with band energies (12 atoms, 210 k-points, bands at 192 k-points): 15 s on 16 vCPUs (AMD EPYC).", "Our DFT code, r²SCAN single point with density of states (12 atoms, 96 k-points, 768-point k-mesh for the density of states): 11 s on 16 vCPUs (AMD EPYC).", "Our DFT code, r²SCAN+SOC single point with density of states (12 atoms, 96 k-points, 768-point k-mesh for the density of states): 59 s on 16 vCPUs (AMD EPYC).", "Together these used 39 vCPU-minutes."]}}